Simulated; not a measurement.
{"formula": "AcReH9", "space_group": "P6_3/mmc", "property": "optical response and colour of a metal", "method": {"name": "r²SCAN", "program": "dft", "known_error": "In our tests on 21 metals, its reflectance near 633 nm missed the measured one by 4 percentage points in the median, but by 19 to 28 in copper, TiN and AuAl₂, and in an earlier test by 38 in VN."}, "notes": ["The spectrum is that of independent particles, without local fields or spin–orbit coupling. The free electrons' damping isn't calculated, but taken as 0.1 eV. The transitions between bands are smeared by 0.1 eV, and their lifetimes, which would smooth peaks and dips, are left out.", "A reflectance is a flat surface's at normal incidence, and the colour is that of its mirror reflection in daylight. They and ε are means over polarisations. The film is free-standing and has that mean ε, and the sunlight is AM1.5G. The sphere is far smaller than the wavelength, and a value for a range is a mean over photon energy.", "The lowest plasmon is taken as the first energy at which ε₁ rises through zero with an ε₂ under 2, or under 5 if that zero is sharp. The strongest peak of energy loss can lie far higher."], "caution": "Some of these results are doubtful; see the notes after them.", "values": {"unscreened_plasma_energy_of_free_electrons_eV": 2.0, "least_unscreened_plasma_energy_over_polarisations_eV": 0.74, "polarisation_of_plasmon_and_onset": "along c", "lowest_plasmon_eV": 1.53, "interband_onset_eV": 0.52, "width_of_clear_window_above_plasmon_eV": 1.82, "reflectance_percent": {"450 nm": 14, "550 nm": 25, "633 nm": 19, "650 nm": 19}, "permittivity_at_633_nm": {"ε1": 5.4, "ε2": 3.3}, "interband_ε2": {"0.5 eV": 0.45, "0.75 eV": 2.3, "1 eV": 3.8, "1.25 eV": 4.1, "1.5 eV": 2.9, "2 eV": 3.2, "3 eV": 2.1, "5 eV": 1.8}, "colour_CIELAB": {"L*": 55, "a*": -13, "b*": 16, "C*": 21}, "sunlight_absorbed_by_an_opaque_piece_percent": 73, "daylight_through_a_10_nm_film_percent": 62, "width_of_hyperbolic_range_eV": 1.05, "absorption_of_a_small_sphere_in_water_um2_per_um3": {"400 to 700 nm": 11, "700 to 1350 nm": 11}, "mean_interband_ε2_from_800_to_2500_nm": 3.1}, "structure": {"cell": {"a": 5.053, "c": 9.038}, "sites": [["Ac", "2a", 0, 0, 0], ["Re", "2c", "1/3", "2/3", 0.25], ["H", "6h", 0.1373, 0.2746, 0.25], ["H", "12k", 0.4725, 0.945, 0.116]], "relaxed_in": "r²SCAN", "starting_structure": "a guess, made by putting other elements into another crystal's structure, and relaxing or resizing it with learned potentials"}, "ground_state": {"method": "r²SCAN", "program": "dft", "energy_above_hull_meV_per_atom": 0, "magnetic_order": "none"}, "notes_on_the_results": {"notes": ["The free electrons' plasma energy is 2.00 eV (0.7 across c and 3.3 along c). The plasmon is given for light polarised along c, where the crystal conducts best. With the transitions between bands, the lowest plasmon lies at 1.53 eV, where that polarisation's ε₁ rises through zero and ε₂, with the free electrons' part, is 0.93. By axis, the lowest plasmons are: none under 8 eV (a zero at 0.23 eV is too damped) across c and 1.53 eV along c.", "Up to 8 eV, the mean ε₂ of the transitions between bands has local peaks of 4.8 at 1.3 eV, 5.8 at 2.3 eV and 6.4 at 5.9 eV. For light polarised along c, the ε₂ of the transitions between bands first reaches 1 at 0.52 eV. It stays under 1 from the plasmon up to 3.35 eV, which is a clear window of 1.82 eV.", "At 633 nm, by axis, ε is 7.1 + 4.6i across c and 2.2 + 0.65i along c. Depending on the polarisation, it reflects 26% across c and 5% along c, a contrast of 21 points.", "Between 0.5 and 5 eV, a small sphere of it in water absorbs with its most prominent peak at 1.25 eV, where its cross-section for each volume is 23 μm² per μm³ and ε is −2.9 + 2.0i for the polarisation that absorbs most. The sphere's plasmon needs ε₁ near −3.5 and a small ε₂.", "From 0.3 eV, the lowest energy that is looked at, to 1.35 eV the crystal is hyperbolic: ε₁ is negative for one polarisation and positive for another, and in both larger in size than ε₂. The loss matters least at 0.48 eV, where ε is 7.3 + 0.76i across c and −37 + 10i along c. Its upper end is set by the positive ε₁, and just beyond it ε is 6.8 + 6.9i across c.", "Its free electrons move almost only along one direction. Such a metal often opens a gap by a Peierls distortion, which needs a larger cell or less symmetry than the relaxation allows.", "The remaining notes are on the crystal's structure and ground state.", "The crystal's relaxation began in space group Ama2 with 22 atoms in the primitive cell, and ended within 0.03 Å of the higher symmetry of space group P6_3/mmc.", "The ground state's Fermi level lies about 0.6 eV above a gap of about 3.7 eV, with 2 electrons between them for every 22 atoms."]}, "run_times": {"this_property": ["r²SCAN single point with independent-particle optics (22 atoms, 320 k-points, 104 empty bands, k·p interpolation between the k-points): 2.9 min on 16 vCPUs (AMD EPYC)."]}}